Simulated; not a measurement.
{"formula": "Ba2YCu3O7", "space_group": "Pmmm", "property": "the optical frequencies, with the atoms that move in each", "method": {"name": "lattice dynamics at Γ, starting from the crystal as relaxed in r²SCAN+rVV10", "program": "our DFT code", "run_in": "r²SCAN+rVV10", "as_run": ["Our DFT code calculated the vibrations at Γ from displacements in r²SCAN+rVV10, for the relaxed crystal, in its magnetic order."], "in_general": "The harmonic frequencies at the zone centre of the primitive cell are calculated in the ground state's own method and magnetic order, for a metal or an insulator. They leave out the longitudinal shift, anharmonicity and the rest of the zone, so they can't show that a crystal is stable. Against 15 or more crystals' measurements, r²SCAN's and HSE06's highest frequency was typically 2 or 3% off, more if soft. Our DFT code gives the force constants, or VASP the forces on displaced atoms, from which our own scripts take them. The scripts impose the crystal's symmetry and the acoustic sum rule, and find the modes.", "caveats": ["The ground state's runs didn't search the filling of the open d or f shell, so a state of lower energy, perhaps with a gap, may have been missed."]}, "notes": ["Our DFT code calculated the vibrations at Γ from displacements in r²SCAN+rVV10, for the relaxed crystal, in its magnetic order."], "values": {"lowest_optical_vibration_at_Γ_in_cm⁻¹": 65, "highest_vibration_at_Γ_without_the_longitudinal_shift_in_cm⁻¹": 587}, "structure": {"cell": {"a": 3.809, "b": 3.859, "c": 11.55}, "sites": [["Ba", "2q", 0, 0, 0.3179], ["Y", "1a", 0, 0, 0], ["Cu", "1h", 0.5, 0.5, 0.5], ["Cu", "2t", 0.5, 0.5, 0.1461], ["O", "1d", 0.5, 0, 0.5], ["O", "2r", 0, 0.5, 0.1227], ["O", "2s", 0.5, 0, 0.1229], ["O", "2t", 0.5, 0.5, 0.3401]], "relaxed_in": "r²SCAN+rVV10", "starting_structure": "a measured one from the Crystallography Open Database"}, "notes_on_the_results": {"notes": ["Optical vibrations at Γ in cm⁻¹, each with the element that has the largest share of its kinetic energy: 65 (81% Ba), 80 (32% Y), 80 (84% Ba), 82 (31% Y), 119 (52% Cu), 121 (78% Ba), 122 (85% O), 140 (65% Cu), 142 (67% Cu), 150 (77% Cu), 152 (60% Cu), 153 (40% Cu), 158 (53% Cu), 180 (53% Y), 185 (53% Y), 191 (62% Y), 217 (99% O), 223 (92% O), 256 (83% O), 285 (81% O), 312 (98% O), 325 (81% O), 348 (82% O), 348 (100% O), 362 (85% O), 366 (79% O), 371 (86% O), 388 (89% O), 421 (99% O), 482 (91% O), 493 (100% O), 541 (89% O), 548 (89% O), 568 (72% O), 580 (87% O), 587 (87% O).", "Each element's frequency in cm⁻¹, if one of its atoms moved in every primitive cell, all in step, with the other atoms held, as a root mean square over sites and directions: Ba 107, Y 167, Cu 242 and O 385. That leaves out the forces between an atom and its own copies, the nearest 3.8 Å away, so an atom that moved alone could be far faster. The root mean square of all the frequencies at Γ, with the three acoustic ones as zero, is 312 cm⁻¹."]}, "run_times": {"this_calculation": ["Our DFT code, r²SCAN+rVV10 finite-difference Γ-point phonons with their ground state (26 atoms, 243 k-points, spin-polarised): 97 min on 16 vCPUs (AMD EPYC)."]}}